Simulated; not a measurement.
{"formula": "Sr3ZnIrO6", "space_group": "C2/c", "property": "electronic permittivity and Born charges", "method": {"name": "HSE06 perturbation theory, with the ions held, on the structure from r²SCAN, in its magnetic order", "program": "dft", "known_error": "In our tests of HSE06 on 15 magnetic insulators, beside four in which it gave no value or didn't finish, the electronic permittivity was typically 6% from the measured one, and no crystal's mean error was much over 10%, except in two compounds of Eu, whose values were 20 and 51% too high, but no tested crystal had a moment on a 4d or 5d metal."}, "notes": ["The indices and the reflectance, at normal incidence, hold well below the gap and above the vibrations, and the polarisability is by Clausius and Mossotti's relation. A single permittivity is a mean over directions, and the single index and the reflectance follow from the mean electronic permittivity. The principal indices are listed lowest first, and the birefringence is their spread.", "Tensors have x along a and y in the plane of a and b, and a Born tensor is that of the atom at its site's listed position, with a row for each direction of the field. An element's sites are numbered in the structure's order.", "The structure's stability wasn't tested in HSE06.", "The remaining notes are on the crystal's structure and ground state.", "The ground state's two gaps alone don't show whether spin–orbit coupling has inverted the bands.", "The magnetic orders were compared without spin–orbit coupling, which is strong on Ir, and can change which is lowest.", "r²SCAN can choose the wrong magnetic order, or give one to a crystal that really has none."], "caution": "Some of these results are doubtful; see the notes after them.", "values": {"electronic_permittivity": 4.41, "refractive_index": 2.1, "principal_refractive_indices": [2.019, 2.022, 2.249], "birefringence": 0.229, "reflectance_below_the_gap": 0.126, "electronic_polarisability_Å3_per_formula_unit": 19.0, "electronic_permittivity_tensor": [[4.57, 0, 0.49], [0, 4.09, 0], [0.49, 0, 4.56]], "born_charges_e": [{"site": "Sr1", "mean": 2.64, "tensor": [[2.9, 0, -0.34], [0, 2.7, 0], [-0.49, 0, 2.31]]}, {"site": "Sr2", "mean": 2.67, "tensor": [[2.31, 0.12, -0.18], [0.15, 2.89, 0.19], [-0.12, 0.25, 2.8]]}, {"site": "Zn", "mean": 2.08, "tensor": [[2.72, 0, 0.98], [0, 1.39, 0], [1.09, 0, 2.13]]}, {"site": "Ir", "mean": 3.1, "tensor": [[2.77, 0.84, 1.01], [0.76, 2.76, -0.47], [0.77, -0.33, 3.76]]}, {"site": "O1", "mean": -2.02, "tensor": [[-2.58, 0.54, 0.09], [0.46, -1.73, -0.18], [0.01, -0.19, -1.74]]}, {"site": "O2", "mean": -2.26, "tensor": [[-2.09, -0.66, -0.54], [-0.67, -2.72, -0.27], [-0.36, -0.39, -1.97]]}, {"site": "O3", "mean": -2.29, "tensor": [[-1.82, -0.16, -0.19], [-0.15, -1.87, 0.69], [-0.22, 0.53, -3.19]]}]}, "structure": {"cell": {"a": 9.481, "b": 9.604, "c": 6.592, "beta": 92.91}, "sites": [["Sr", "4e", 0, 0.1135, 0.25], ["Sr", "8f", 0.1804, 0.4316, 0.3852], ["Zn", "4e", 0, 0.7463, 0.25], ["Ir", "4c", 0.25, 0.25, 0], ["O", "8f", 0.0564, 0.3447, 0.0268], ["O", "8f", 0.1286, 0.0899, 0.903], ["O", "8f", 0.2339, 0.3197, 0.7148]], "relaxed_in": "r²SCAN", "starting_structure": "a calculated one from the Materials Project"}, "ground_state": {"method": "r²SCAN", "program": "dft", "energy_above_hull_meV_per_atom": 0, "magnetic_order": "ferromagnetic"}, "notes_on_the_results": {"notes": ["Where the gap without exact exchange is narrow or closed, as it is here, HSE06's electronic permittivity can be far off.", "Spin–orbit coupling may invert the bands, and these values, which leave it out, could then be far off.", "The remaining notes are on the crystal's structure and ground state.", "The crystal's relaxation began in space group R-3c with 22 atoms in the primitive cell, and didn't keep that symmetry.", "Without a U, the gap in r²SCAN of a compound with moments on an open d shell can be several times too narrow."]}, "run_times": {"this_property": ["HSE06 single point (22 atoms, 30 k-points, spin-polarised): 67 s on 16 vCPUs (AMD EPYC).", "HSE06 DFPT permittivity and Born charges with their ground state (22 atoms, 30 k-points, spin-polarised): 28 min on 32 vCPUs (AMD EPYC).", "Together these used 15 vCPU-hours."]}}